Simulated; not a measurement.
{"formula": "Sr2Ag2AsP", "space_group": "P-6m2", "property": "band gap", "method": {"name": "HSE06, without phonons or spin–orbit coupling, but for the values that name the coupling", "program": "dft", "known_error": "In our tests on 80 compounds of Cu or Ag, HSE06 missed the measured gap by 0.35 eV on average, and was usually too narrow."}, "values": {"band_gap_eV": 0.6, "gap_type": "direct", "valence_top_at": "Γ", "conduction_bottom_at": "Γ", "least_direct_gap_eV": 0.6, "band_gap_with_spin_orbit_eV": 0.57}, "structure": {"cell": {"a": 4.475, "c": 8.345}, "sites": [["Sr", "2g", 0, 0, 0.2467], ["Ag", "1c", "1/3", "2/3", 0], ["Ag", "1f", "2/3", "1/3", 0.5], ["As", "1d", "1/3", "2/3", 0.5], ["P", "1e", "2/3", "1/3", 0]], "relaxed_in": "r²SCAN", "starting_structure": "a calculated one from the Open Quantum Materials Database"}, "ground_state": {"method": "r²SCAN", "program": "dft", "energy_above_hull_meV_per_atom": 5, "band_gap_eV": 0.32, "magnetic_order": "none"}, "notes_on_the_results": {"notes": ["The gap with spin–orbit coupling is HSE06's, less the 0.03 eV that the coupling takes from the gap in r²SCAN on this structure."]}, "run_times": {"this_property": ["HSE06 single point (6 atoms, 144 k-points): 15 s on 16 vCPUs (AMD EPYC).", "r²SCAN+SOC single point with band energies (6 atoms, 144 k-points, with a search for the band edges over many further k-points): 13 s on 16 vCPUs (AMD EPYC).", "Together these used 7.5 vCPU-minutes.", "Of these, the runs added for a study of the band edges with spin–orbit coupling (methods run: r²SCAN+SOC) used 3.5 vCPU-minutes.", "A calculation may also rest on runs that weren't added for it."]}}